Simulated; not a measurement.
{"formula": "ZrF4", "space_group": "P2_1/c", "property": "band gap", "method": {"name": "HSE06, without phonons or spin–orbit coupling, but for the values that name the coupling", "program": "dft", "known_error": "In our tests on 19 halides to which it gave over 6 eV, HSE06 was 2 eV narrower than the measured gap on average."}, "notes": ["Coordinates of k are in the reciprocal axes of the conventional cell.", "The remaining notes are on the crystal's structure and ground state.", "The measured crystal that matches it was made under high pressure, and may be only metastable at normal pressure."], "structure": {"cell": {"a": 5.589, "b": 5.602, "c": 7.981, "beta": 105.93}, "sites": [["Zr", "4e", 0.2117, 0.1667, 0.1698], ["F", "4e", 0.0052, 0.0398, 0.7086], ["F", "4e", 0.1413, 0.6579, 0.5214], ["F", "4e", 0.3132, 0.2407, 0.4522], ["F", "4e", 0.4826, 0.0422, 0.7348]], "relaxed_in": "r²SCAN", "starting_structure": "a measured one from the Crystallography Open Database"}, "values": {"band_gap_eV": 7.85, "gap_type": "indirect", "valence_top_at": "zone-boundary point k = (0, 0.5, 0.5)", "conduction_bottom_at": "Γ", "least_direct_gap_eV": 7.88, "least_direct_gap_at": "Γ", "band_gap_with_spin_orbit_eV": 7.84}, "ground_state": {"method": "r²SCAN", "program": "dft", "energy_above_hull_meV_per_atom": 0, "band_gap_eV": 6.31, "magnetic_order": "none"}, "notes_on_the_results": {"notes": ["The gap with spin–orbit coupling is HSE06's, less the 0.01 eV that the coupling takes from the gap in r²SCAN on this structure."]}, "run_times": {"this_property": ["HSE06 single point with band energies (20 atoms, 24 k-points, bands at 3 k-points): 70 s on 16 vCPUs (AMD EPYC).", "r²SCAN+SOC single point with band energies (20 atoms, 40 k-points, with a search for the band edges): 11 min on 16 vCPUs (AMD EPYC).", "Together these used 3.3 vCPU-hours.", "Of these, the runs added for a study of the band edges with spin–orbit coupling used 3.0 vCPU-hours."]}}